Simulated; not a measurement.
{"formula": "Sn3As4", "space_group": "P-43m", "property": "spin–orbit splittings at the band edges", "method": {"name": "r²SCAN with spin–orbit coupling", "program": "dft", "known_error": "In our tests on 11 semiconductors with no atom heavier than tellurium, r²SCAN's split-off energies were typically 5% under the measured ones (in Carrier and Wei, arXiv:cond-mat/0403409), while its gaps are usually too narrow, and its spin splittings have had only one test against measurement (Sakano et al., arXiv:1205.3005)."}, "notes": ["The bands, and so the gap, were made self-consistent with spin–orbit coupling, with no atom moved.", "Coordinates of k are in the reciprocal axes of the conventional cell."], "caution": "The crystal's structure or ground state is in some doubt; see the notes after the results.", "values": {"r²SCAN_gap_without_the_coupling_eV": 0.85, "r²SCAN_gap_with_the_coupling_eV": 0.83, "valence_top_at": "near k = (0.18, 0.18, 0)", "conduction_bottom_at": "Γ", "valence_spin_splitting_meV": 15, "conduction_spin_splitting_meV": 0, "conduction_spin_splitting_coefficient_α_eV_Å": "under 0.05"}, "structure": {"cell": {"a": 5.777}, "sites": [["Sn", "3c", 0, 0.5, 0.5], ["As", "4e", 0.2141, 0.2141, 0.2141]], "relaxed_in": "r²SCAN+rVV10", "starting_structure": "a calculated one from the Materials Project"}, "ground_state": {"method": "r²SCAN+rVV10", "program": "dft", "energy_above_hull_meV_per_atom": 14, "magnetic_order": "none"}, "notes_on_the_results": {"notes": ["Without the coupling, neither edge is a threefold level that lies clear of the other bands, so no split-off energy is given.", "Spins at the valence edge: the band's two branches lie 15 meV apart. The edge is a valley away from the k-points at which time reversal makes them meet, so it has no linear coefficient.", "Spins at the conduction edge: the band's two branches lie within 1 meV of each other. Near Γ they have no splitting that is linear in k, or one with a coefficient under 0.05 eV Å.", "The remaining notes are on the crystal's structure and ground state.", "At its size, the gap in r²SCAN+rVV10 is typically 20 to 40% too narrow, by our tests, and can be under half the real one."]}, "run_times": {"this_property": ["r²SCAN single point, 2 runs (7 atoms): 6 s (54 k-points) and 8 s (256 k-points) on 4 vCPUs (AMD EPYC).", "r²SCAN single point with band energies, 3 runs (7 atoms, 108 k-points): from 7 s (bands at 9 k-points) to 11 s (bands at 49 k-points) on 4 vCPUs (AMD EPYC), summing to 25 s.", "r²SCAN+SOC single point with band energies (7 atoms, 5×5×5 k-mesh, with a search for the band edges over many further k-points): 25 s on 16 vCPUs (AMD EPYC).", "Together these used 9.3 vCPU-minutes."]}}